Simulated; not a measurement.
{"formula": "SrBiMnFeO6", "space_group": "R3", "property": "lattice thermal conductivity", "of": {"temperature_K": 600}, "method": {"name": "the phonons' Boltzmann equation with three-phonon, four-phonon and isotope scattering but none by spins, and wave-like tunnelling between branches, on forces from r²SCAN+U", "program": "The DFT code, phono3py 4.13 and FourPhonon 1.3, with our own scripts for the force constants", "known_error": "In our tests near 300 K, some in PBEsol, crystals that were too anharmonic for this method or had imaginary modes came out at 0.3 to 4 times the measured value."}, "notes": ["The crystal is taken as perfectly ordered, and any mixing of its elements on one kind of site, as in a solid solution, would usually lower the conductivity, and greatly if their masses differ widely.", "The forces are those of the ferromagnetic state that was calculated, at 0 K. Heat that the spins carry is left out, and so is their scattering of phonons. That scattering would lower the lattice's part, above all where the spins are disordered. In our test at 300 K, MnF₂, MnO and MnTe, and NiO and Fe₂O₃ with a U, came out at 0.7 to 1.4 times their measured conductivities, but Cr₂O₃ at 3.4 times.", "An element's sites are numbered in the order in which the structure lists them.", "Wavevectors q are in the reciprocal axes of the conventional cell.", "The vibrations are calculated without spin–orbit coupling, which can shift them with such heavy atoms.", "The remaining notes are on the crystal's structure and ground state.", "In our tests on oxides, the gap in r²SCAN with a U missed measured ones by 0.5 eV on average, and was about as often too wide as too narrow.", "r²SCAN+U can choose the wrong magnetic order, or give one to a crystal that really has none."], "caution": "Some of these results are doubtful; see the notes after them.", "values": {"conductivity_W_per_m_K": null}, "structure": {"cell": {"a": 5.507, "c": 13.349}, "sites": [["Sr", "3a", 0, 0, 0], ["Bi", "3a", 0, 0, 0.4788], ["Mn", "3a", 0, 0, 0.2518], ["Fe", "3a", 0, 0, 0.7533], ["O", "9b", 0.0214, 0.554, 1.0109], ["O", "9b", 0.1139, 0.3425, 0.8399]], "relaxed_in": "r²SCAN+U (U = 1.7 eV on Mn and 2.5 eV on Fe)", "starting_structure": "a calculated one from the Materials Project"}, "ground_state": {"method": "r²SCAN+U", "program": "dft", "energy_above_hull_meV_per_atom": 8, "magnetic_order": "ferromagnetic"}, "notes_on_the_results": {"notes": ["The conductivity isn't settled, since at 600 K the calculated widths of its phonons are on average 9.4% of their frequencies, and we trust this perturbation theory only up to 8%. The fitted force constants give no imaginary phonon.", "The solution itself came to 1.70 W/(m K), as a mean over directions. That and the figures below may be far off, and count as no values. In our tests, crystals that were too anharmonic mostly came out at 0.4 to 0.9 times their measured conductivities, but CuI at 4 times. The force constants were fitted to the forces in 142 randomly displaced supercells, with Born charges found by perturbation theory with PBEsol+U, on the crystal as relaxed in that, with a U of 3.5 eV on Fe and 3.9 eV on Mn.", "By direction, the solution came to 1.71 W/(m K) in the plane of a and b, and 1.69 along c.", "The heat capacity is 3.34 MJ/(m³ K). In displacements as large as classical thermal motion's, the cubic forces are 21% of the harmonic ones. The strongest bonds set that figure, which says little of a loosely held atom. Over all the modes, most of which carry little heat, the phonons' widths are on average 9.4% of their frequencies. Four-phonon collisions make 22% of the scattering of those that carry the heat.", "Half of the heat is carried by phonons below 47 cm⁻¹, and nine tenths below 261, in a spectrum that reaches 697. Half is carried by free paths of over 18 nm, in modes that hold 0.18% of the heat capacity. Half is carried by phonons that are faster than 3.0 km/s, and half by those that live longer than 4.6 ps. These medians follow whichever modes still carry the heat, so more scattering can raise them.", "By frequency, in steps of 50 cm⁻¹ from zero, the shares of the heat are 52, 24, 3, 4, 6, 3, 2 and 1%, with 5% above 400. By branch, counted from the lowest at each wavevector, the first 6 carry 19, 25, 32, 2, 1 and 1%, and the other 24 together 21%.", "These are the 8 modes with the largest shares of the heat on this mesh of 1,215 wavevectors, each with its number of equivalent wavevectors, its frequency, speed and lifetime, and their joint share: branch 3 at q = (1/9, 0, 0), ×6, 47 cm⁻¹, 5.6 km/s, 7.4 ps, 8.7%; branch 3 at q = (0, 0, 1/5), ×2, 31 cm⁻¹, 6.0 km/s, 29 ps, 7.9%; branch 1 at q = (1/9, 0, 0), ×6, 23 cm⁻¹, 3.0 km/s, 17 ps, 5.8%; branch 2 at q = (1/9, 0, 0), ×6, 27 cm⁻¹, 3.3 km/s, 12 ps, 4.6%; branch 2 at q = (0, 1/9, 1/5), ×6, 33 cm⁻¹, 3.2 km/s, 14 ps, 4.3%; branch 3 at q = (1/9, 0, 1/5), ×6, 56 cm⁻¹, 5.2 km/s, 4.8 ps, 3.9%; branch 3 at q = (0, 1/9, 1/5), ×6, 53 cm⁻¹, 5.2 km/s, 4.4 ps, 3.5%; branch 2 at q = (1/9, 0, 1/5), ×6, 32 cm⁻¹, 3.1 km/s, 11 ps, 3.2%. The modes nearest Γ also stand for the longer waves that the mesh misses, so their shares, and those of the lowest frequencies, depend on the mesh. The four-phonon rates are sampled at random, so the lifetime and share of a mode that is scattered mostly that way can be far off.", "It would be 17% higher without four-phonon scattering, the same with one isotope of each element, and the same by relaxation times, which treat every collision as resisting the flow. Tunnelling between modes gives 44% of it, or 0.75 W/(m K), which is left out of the shares of the heat above. Our own correction for the longest sound waves, which phono3py's mesh samples poorly, gives 10% of the conductivity. In grains of 100 nm, whose walls scatter every phonon, it is 1.50 W/(m K), or 88% as much. That includes 0.75 W/(m K) of tunnelling, which was calculated again with the walls' scattering added to the modes' widths. Of the heat in those grains, tunnelling aside, half is carried below 56 cm⁻¹ and nine tenths below 302, and the lowest three branches carry 69%. With tunnelling, the conductivity within such a grain is 1.53 W/(m K) along a, 1.53 along b and 1.43 along c. Tunnelling isn't calculated again for the mean values without four-phonon scattering and with one isotope of each element, but is held at 0.75 W/(m K).", "By the fitted force constants, the lowest optical mode at Γ is 92 cm⁻¹, moving the atoms mostly perpendicular to c, with 54% of its kinetic energy on Bi, 25% on O (16% on O2) and 10% on Mn; and the lowest mode of the waves that double the cell, at q = (0, 1/2, 1), is 63 cm⁻¹, moving the atoms mostly perpendicular to c, with 90% of its kinetic energy on Bi. A mode can be low because its atoms are heavy, so these shares needn't show which atom is held most loosely.", "At 600 K its phonons are strongly damped. Heat then also shifts their frequencies, which is left out, and can change the value by a third or more.", "A separate calculation of its harmonic spectrum, by frozen waves, found no imaginary mode at its own wavevectors."]}, "run_times": {"this_property": ["Drawing of randomly displaced supercells: 2 s on 4 vCPUs (AMD EPYC).", "r²SCAN+U single point, 146 runs (spin-polarised): from 10 s (30 atoms, 18 k-points) to 36 s (50 atoms, 25 k-points) on 16 vCPUs, summing to 43 min.", "PBEsol+U single point, 2 runs (10 atoms, spin-polarised): 10 s (80 k-points) and 12 s (7×7×7 k-mesh) on 4 vCPUs.", "PBEsol+U relaxation (10 atoms, 80 k-points, spin-polarised, 7 steps): 18 s on 4 vCPUs (Intel Xeon 6975P-C).", "PBEsol+U single point with band energies, 3 runs (10 atoms, 7×7×7 k-mesh, spin-polarised): from 22 s (bands at 33 k-points) to 51 s (bands at 15 k-points) on 4 vCPUs, summing to 1.9 min.", "PBEsol+U DFPT permittivity and Born charges with their ground state (10 atoms, 6×6×6 k-mesh, further k-points of its own for the field's response, spin-polarised): 33 s on 16 vCPUs (AMD EPYC).", "phono3py and FourPhonon, phonon Boltzmann transport with three-phonon scattering and randomly sampled four-phonon processes, after a fit of force constants to given forces (10 atoms, 1,215 three-phonon q-points): 4.9 min on 16 vCPUs (AMD EPYC).", "Together these used 13 vCPU-hours."]}}